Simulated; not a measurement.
{"formula": "KSr4(BO3)3", "space_group": "Ama2", "property": "piezoelectric response", "method": {"name": "r²SCAN, from the Berry phases and stresses of strained cells, the Born charges and the vibrations at Γ, at 0 K", "program": "dft", "known_error": "In our tests of r²SCAN on three crystals like wurtzite, d₃₃ was 2 to 20% from the measured one, and a soft crystal's coefficients, or those whose electrons' and atoms' parts largely cancel, can be much further off."}, "notes": ["The coefficients are the independent ones of one domain, in Voigt's notation, with x along a and y in the plane of a and b. e is for a held strain, and d for a free crystal. Both change sign in the inverted crystal.", "The remaining notes are on the crystal's structure and ground state.", "The gap in r²SCAN is typically 20 to 30% too narrow, by our tests."], "structure": {"cell": {"a": 11.033, "b": 11.971, "c": 6.89}, "sites": [["K", "4b", 0.25, 0.0832, 0.0024], ["Sr", "4a", 0, 0, 0.4566], ["Sr", "4b", 0.25, 0.3544, 0.2362], ["Sr", "8c", 0.0298, 0.2851, 0.6031], ["B", "4a", 0, 0, 0.8867], ["B", "4b", 0.25, 0.1246, 0.43], ["B", "4b", 0.25, 0.3296, 0.8153], ["O", "4a", 0, 0, 0.0858], ["O", "4b", 0.25, 0.0454, 0.5723], ["O", "4b", 0.25, 0.3541, 0.6206], ["O", "8c", 0.0257, 0.4022, 0.2865], ["O", "8c", 0.1419, 0.1659, 0.3501], ["O", "8c", 0.1419, 0.3132, 0.916]], "relaxed_in": "r²SCAN", "starting_structure": "a measured one from the Crystallography Open Database"}, "values": {"largest_longitudinal_e_C_per_m2": 0.15, "largest_longitudinal_d_pC_per_N": 1.2, "largest_shear_d_pC_per_N": 3.3, "size_of_hydrostatic_d_pC_per_N": 0.4, "largest_longitudinal_g_mV_m_per_N": 15.5, "largest_thickness_coupling_k2_percent": 0.2, "largest_shear_thickness_coupling_k2_percent": 0.6, "largest_clamped_film_e31f_C_per_m2": 0.22, "largest_harvesting_figure_GPa": 0.55, "e_C_per_m2": {"e15": 0.03, "e24": -0.16, "e31": -0.08, "e32": 0.03, "e33": 0.15}, "d_pC_per_N": {"d15": 0.7, "d24": -3.3, "d31": -0.9, "d32": 0.1, "d33": 1.2}, "elastic_constants_GPa": {"C11": 166, "C12": 51.1, "C13": 51.4, "C22": 124, "C23": 54.5, "C33": 162, "C44": 47.7, "C55": 40.1, "C66": 37.2}}, "ground_state": {"method": "r²SCAN", "program": "dft", "energy_above_hull_meV_per_atom": 0, "magnetic_order": "none"}, "notes_on_the_results": {"notes": ["The longitudinal e is largest in size along c, at +0.15 C/m². Of that, −0.04 comes from the electrons with the atoms held, and +0.19 from the atoms' shifts, to which the vibration at 203 cm⁻¹ (72% O and 19% Sr, by kinetic energy) gives +0.15.", "A plate's most nearly longitudinal thickness vibration has a coupling k² of up to 0.2%, with the plate's normal along c. Along it, the static permittivity with the cell held is 8.5, and the stiffness against stretching is 162 GPa. A shear thickness vibration's k² is up to 0.6%, with the normal along b. Its motion is along (x, y, z) = (0.00, 0.00, 1.00), with an e of 0.16 C/m² in size and a stiffness at zero field of 47.7 GPa. The static permittivity along that normal is 9.9.", "In a film that its substrate holds in the plane, the transverse coefficient e₃₁,f, which is the charge on its faces for a stretch in the plane, is up to 0.22 C/m² in size, with the film's normal along (x, y, z) = (0.00, 0.84, 0.54). With that normal, e₃₁,f is +0.22 C/m² for a stretch along (x, y, z) = (0.00, −0.54, 0.84), against −0.02 for one across that. Of the +0.22, −0.10 comes from the electrons with the atoms held, and +0.32 from the atoms' shifts. The harvesting figure e₃₁,f²/ε is up to 0.55 GPa, with the normal along (x, y, z) = (0.00, 0.84, 0.55), where the film's relative permittivity is 9.5.", "In size, the largest longitudinal d is 1.2 pC/N, along c. The largest voltage coefficient g of a plate with electrodes on its faces, which is d over the free crystal's permittivity, both along its normal, is 15.5 mV m/N, along c. The largest shear coefficient of any cut is 3.3 pC/N in size, with the field along b, and the shear in a plane that contains the field. The hydrostatic coefficient, which is the polarisation that an equal pressure on all sides gives, is 0.4 pC/N in size. For a field along the polar axis, in whichever sense gives the larger result, the least of the three principal strain coefficients is −0.9 pC/N."]}, "run_times": {"this_property": ["r²SCAN DFPT Γ-point phonons, permittivity and Born charges with their ground state (34 atoms, 24 k-points, further k-points of its own for the field's response): 2.6 min on 16 vCPUs (Intel Xeon).", "r²SCAN single point with Berry-phase polarisation (34 atoms, 48 k-points): 53 s on 4 vCPUs (Intel Xeon).", "r²SCAN single point with Berry-phase polarisation, 6 runs (34 atoms, 48 k-points): 12 to 29 s each on 16 vCPUs, summing to 2.2 min.", "Together these used 81 vCPU-minutes."]}}